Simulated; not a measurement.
{"material": "R-3m PdCoO₂(0001) on Fm-3m Au(111)", "family": "joints between two conductors", "design": {"substrate": "Au", "film": "PdCoO2", "fit": 1}, "method": "One abrupt interface between two stoichiometric slabs in vacuum, at 0 K, with the film strained to the substrate. Indices are on the axes of each space group's standard setting. Each crystal was relaxed beforehand in r²SCAN+rVV10 in VASP. The learned potential PET-MAD ranked its faces and endings, and with D3 chose the arrangement, and but for magnetic metals and some other magnets set the film's thinning and inner displacements and each slab's far face, which DFT holds as they are. r²SCAN+rVV10 in our DFT code (PAW, 480 eV, dipole correction) relaxed up to 6 Å on each side of the interface, and the same atoms of each slab alone, for up to three pairs of endings. The values are those of the pair with the highest work of separation less the cost of its two cuts, which is the potential's less what the bare slabs gain in DFT.", "check_against_measurements": {"summary": "The works were compared with published values for 30 pairs. The 6 pairs of solid elements, whose values rest on estimated surface energies, were 0.27 J/m² off (root mean square), but the 24 of a metal on a carbide, nitride or boride, mostly measured as liquid drops and then raised by 28% (the median by which the solid metals' calculated surface energies exceed their liquids' measured surface tensions), were 1.3 J/m² too high on average, and their differences hardly beat predicting none (1.15 against 1.26 J/m²). The work functions of 41 faces, nearly all of elements, were 0.31 eV off, and 0.11 eV too low on average. Works between other compounds, and the distance, are unchecked. About a fifth of the library was added after this comparison: most of its magnets, ordered alloys and semimetals, every crystal of over 24 atoms, and those with Pr, Nd or a noble gas.", "properties": {"work of separation": {"bar": "missed, with an error in a change of 1.18 J/m², against a bar of 0.45 and 1.44 for predicting no change", "least_change_taken_as_resolved": "1.45 J/m²"}, "contact potential": {"bar": "missed, with an error in a change of 0.41 eV, against a bar of 0.30 and 0.82 for predicting no change", "least_change_taken_as_resolved": "0.45 eV"}}}, "warnings": ["Nothing tests how far the two crystals would react in time, or whether this interface could be grown. Other faces, endings or oxygen contents can give very different values."], "substrate": {"formula": "Au", "space_group": "Fm-3m", "lattice_lengths_A": [4.112, 4.112, 4.112], "face": "(111)", "cells_in_the_ending": 1, "outer_planes_before_relaxing": "Au, Au at 2.4 Å", "bare_work_function_eV": 5.27}, "film": {"formula": "PdCoO2", "space_group": "R-3m", "lattice_lengths_A": [2.817, 2.817, 17.74], "face": "(0001)", "cells_in_the_ending": 1, "outer_planes_before_relaxing": "Pd, O at 2.0 Å, Co at 3.0 Å", "on_the_relaxed_bare_face": "each element's outermost atom lies at a depth of 0.0 Å for Pd, 2.0 Å for O and 2.9 Å for Co", "note": "The lattice lengths are the unstrained crystal's, and the bare levels the strained film's.", "bare_work_function_eV": 4.3}, "fit": "1 cell of PdCoO₂(0001) on 1 of Au(111), with [11-20] along [10-1], in 7.3 Å² and 13 atoms; the film is strained by +3.2% and +3.2% in the plane and −1.1% along its normal", "values": {"work_of_separation_J_per_m2": 3.65, "shortest_distance_across_A": 2.8, "contact_potential_eV": -0.97}, "standard_errors": {}, "definitions": {"work_of_separation_J_per_m2": "The energy to part the interface into two relaxed slabs, with the film still strained.", "shortest_distance_across_A": "The shortest distance between an atom of the substrate and one of the film.", "contact_potential_eV": "The film's work function less the substrate's, on the bare faces that join."}, "search": ["the learned potential PET-MAD, with D3's dispersion, relaxed 32 placings of 2 pairs of endings, and has a work of separation of 3.56 J/m² for this one", "PdCoO₂ ends, before relaxing and in one cell of its face, in Pd, O at 2.0 Å, Co at 3.0 Å"], "other_endings": [], "bonding": "shortest distance across 2.80 Å (Pd–Au, the film's atom first); contacts within 1.17 times their covalent radii and 0.7 Å of both atoms' shortest: Pd–Au 41.0 per nm² at 2.80–2.81 Å", "structure": {"cell_A": [[2.907, 0.0, 0.0], [-1.454, 2.518, 0.0], [0.0, 0.0, 34.56]], "symbols": "Au Au Au Au Au O Co O Pd O Co O Pd", "substrate_atoms": 5, "positions_from_the_learned_potential_A": [[0.0, 1.68, 6.57], [1.45, 2.51, 9.0], [1.45, 0.84, 11.37], [0.01, 1.68, 13.74], [-1.44, 2.52, 16.12], [0.01, 0.0, 27.99], [1.47, 0.84, 27.16], [0.01, 1.68, 26.21], [0.02, 1.68, 24.25], [0.02, 1.68, 22.25], [-1.43, 2.52, 21.33], [1.47, 0.84, 20.41], [1.48, 0.84, 18.35]], "relaxed_positions_A": [[0.0, 1.68, 6.57], [1.45, 2.51, 9.0], [1.45, 0.84, 11.37], [0.02, 1.67, 13.72], [-1.42, 2.5, 16.09], [0.02, 0.0, 27.97], [1.47, 0.84, 27.14], [0.02, 1.68, 26.2], [0.02, 1.68, 24.23], [0.02, 1.68, 22.24], [-1.43, 2.52, 21.32], [1.47, 0.84, 20.4], [1.49, 0.83, 18.34]], "largest_force_eV_per_A": 0.013}, "run_times": ["structure search with the learned potential PET-MAD and D3 (13 atoms): 62 s on 16 vCPUs (AMD EPYC).", "r²SCAN+rVV10 relaxation of a slab in our DFT code, 3 runs (5 to 13 atoms): 11 to 35 s each on 16 vCPUs (AMD EPYC).", "r²SCAN+rVV10 single point of a slab in our DFT code, 3 runs (5 to 13 atoms): 5 to 25 s each on 16 vCPUs (AMD EPYC)."]}